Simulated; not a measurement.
{"formula": "Zn3P2S8", "space_group": "P-4n2", "property": "band gap", "method": {"name": "HSE06, without phonons or spin–orbit coupling, but for the values that name the coupling", "program": "dft", "known_error": "In our tests on 150 semiconductors to which it gave 1 to 4 eV, HSE06 missed the measured gap by 0.3 eV on average, and was up to about 1 eV too narrow in ionic ones."}, "values": {"band_gap_eV": 3.46, "gap_type": "direct", "valence_top_at": "Γ", "conduction_bottom_at": "Γ", "least_direct_gap_eV": 3.46, "band_gap_with_spin_orbit_eV": 3.46}, "measured": ["Measured: band gap 3.12 eV (optical)."], "structure": {"cell": {"a": 7.832, "c": 9.1}, "sites": [["Zn", "2a", 0, 0, 0], ["Zn", "4h", 0, 0.5, 0.0156], ["P", "4f", 0.2423, 0.2577, 0.25], ["S", "8i", 0.0234, 0.7485, 0.8621], ["S", "8i", 0.0313, 0.2369, 0.375]], "relaxed_in": "r²SCAN", "starting_structure": "a measured one from the Crystallography Open Database"}, "ground_state": {"method": "r²SCAN", "program": "dft", "energy_above_hull_meV_per_atom": 0, "band_gap_eV": 2.72, "magnetic_order": "none"}, "notes_on_the_results": {"notes": ["Spin–orbit coupling doesn't change the gap in r²SCAN on this structure, and so is taken not to change HSE06's."]}, "run_times": {"this_property": ["HSE06 single point with band energies (26 atoms, 3×3×3 k-mesh, bands at 1 k-point): 2.5 min on 16 vCPUs (AMD EPYC).", "r²SCAN+SOC single point with band energies (26 atoms, 3×3×3 k-mesh, with a search for the band edges): 15 min on 16 vCPUs (Intel Xeon).", "Together these used 4.6 vCPU-hours.", "Of these, the runs added for a study of the band edges with spin–orbit coupling used 3.9 vCPU-hours."]}}